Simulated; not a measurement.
{"formula": "Ce2EuS2F4", "space_group": "I4/mmm", "property": "magnetic ground state among collinear orders", "method": {"name": "r²SCAN", "program": "dft", "known_error": "On compounds of Ce, Yb and the actinides in our tests, it told rightly whether a magnet has a net moment or is an antiferromagnet in 29 of 41, and gave moments to 30 of 43 that have no magnetic order. Its competing phases and elements may have used any of our builds. Put on one zero, their energies agreed within 0.13 meV per atom in nine of ten, but about one magnetic run in fifty ended in another state."}, "notes": ["The moments are spins alone, and a site's is that within a sphere whose radius is about 0.4 of its atom's shortest bond.", "The polarisation is averaged over about 0.1 eV.", "r²SCAN leaves the 4f electron of trivalent Ce at the Fermi level, which can make an insulator a metal. A partly filled 4f shell has several states in r²SCAN, and a calculation can end in one that is up to 0.1 eV per atom above the lowest. r²SCAN can make the volume of a compound of divalent Eu 5% too small.", "r²SCAN can give a metal moments that are too large, or that the real one lacks, and can choose the wrong order.", "The moment on Ce is the spin alone, without the orbital moment, which opposes the spin and is usually larger."], "caution": "Some of these results are doubtful; see the notes after them.", "structure": {"cell": {"a": 4.019, "c": 19.703}, "sites": [["Ce", "4e", 0, 0, 0.343], ["Eu", "2a", 0, 0, 0], ["S", "4e", 0, 0, 0.196], ["F", "8g", 0, 0.5, 0.0716]], "relaxed_in": "r²SCAN", "starting_structure": "a calculated one, made by putting other elements into a structure from the Materials Project or the Crystallography Open Database and relaxing it with the learned potential PET-OMat"}, "values": {"magnetic_order": "ferromagnetic", "kind_of_order_is_decided_in_this_method": false, "net_moment_μB_per_formula_unit": 8.94, "magnetisation_T": 0.65, "site_moments_μB": {"Ce": 1.01, "Eu": 6.62}, "spin_polarisation_at_fermi_level_percent": 95, "list_of_orders_from_another_structure_or_filling": [{"order": "parallel spins", "energy_meV_per_magnetic_atom": 0}, {"order": "Ce opposed to Eu (spins opposed in none of the Ce–Ce pairs at 4.02 Å, all of the Ce–Eu pairs at 4.20 Å, none of the Ce–Ce pairs at 4.64 Å, none at 5.67 Å, none at 5.70 Å and all of the Ce–Eu pairs at 6.76 Å)", "energy_meV_per_magnetic_atom": 1.4}, {"order": "spins opposed in half of the Ce–Ce pairs at 4.02 Å, half of the Ce–Eu pairs at 4.20 Å, half of the Ce–Ce pairs at 4.64 Å, all at 5.67 Å, all at 5.70 Å and none of the Ce–Eu pairs at 6.76 Å", "energy_meV_per_magnetic_atom": 1.9}]}, "ground_state": {"method": "r²SCAN", "program": "dft", "energy_above_hull_meV_per_atom": 17}, "notes_on_the_results": {"notes": ["By their coarse meshes of k-points, the list's energies can be several meV off.", "The runs in the list of orders had another structure, spin state or filling of the orbitals than the ground state, so their energies don't measure the coupling of its spins.", "The magnetic order is undecided, since the lowest states are too close to rank with confidence. One of them has a net moment of 4.7 μB per formula unit, and the values are for another. The pairs that S bridges at over 140° are Ce–S–Ce at 5.68 Å (150°); and Ce–S–Eu at 6.76 Å (180°).", "This is the lowest state found from 19 collinear starts. The list's distances and energies, per Ce or Eu atom, are from rougher runs with fewer k-points, on one structure close to the final one. With the two compared states relaxed and with the full k-points, the best other state lies 1.6 meV per Ce or Eu atom higher. The list leaves out further states, from +2.7 up.", "Parallel spins gain 118 meV per Ce or Eu atom on leaving the crystal's symmetry, under which the electrons share a degenerate level's orbitals equally. That comes from filling some of those orbitals rather than others, together with the distortion, and mostly from the filling if the atoms hardly move.", "A distortion to a lower symmetry strains the crystal by up to 0.2%, which is averaged out in the structure that is given.", "It isn't a half-metal: the minority spin has a gap of 2.29 eV, but the Fermi level lies 0.23 eV above it. r²SCAN puts europium's filled 4f states too high, which often closes a gap, and then makes its magnetic order and spin polarisation unreliable. In that functional the crystal's electrons nearly fill whole bands, so the real one may well be a semiconductor."]}}